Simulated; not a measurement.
{"formula": "Ni6Zn2B", "space_group": "Fm-3m", "property": "electric field gradients and quadrupole couplings", "method": {"name": "r²SCAN", "program": "our DFT code", "known_error": "In our tests on 74 crystals, none a known magnet or with a U, 83 quadrupole couplings lay typically 10% from the measured ones, but small ones can be far off, and in four salts with nearly degenerate d orbitals Fe's Mössbauer splittings were mostly 1.6 to 3 times too large."}, "notes": ["The gradients are for atoms at rest. Vzz is the tensor's principal value of largest size. A coupling is the size of eQVzz/h, for the isotope's tabulated quadrupole moment Q (Stone, IAEA, INDC(NDS)-0833, 2021).", "The gradient at Ni is less sure than the known error says. In our repeats of gradients over 0.3 × 10²¹ V/m² that passed our other checks, our DFT code's and VASP's sizes differed by over a quarter at 17 of 48 sites of Ni and 12 of 44 of Ir, against 4% of all others.", "The gradients are those of the magnetic state, whose order, uneven filling of the orbitals or slight distortion can give a site a gradient or an asymmetry that the structure's symmetry forbids. Where it makes a site's atoms differ, the largest is given. An NQR line leaves out the hyperfine field of that order, which would split it."], "caution": "The crystal's structure or ground state is in some doubt; see the notes after the results.", "values": {"sites": {"Ni": {"Vzz_1e21_V_per_m2": 0.09, "asymmetry": 0.0, "Vzz_axis": "along ⟨100⟩ (towards a neighbouring B)", "isotope": "61Ni", "quadrupole_coupling_size_MHz": 0.341, "highest_NQR_line_MHz": 0.17}, "Zn": {"Vzz_1e21_V_per_m2": 0.0}, "B": {"Vzz_1e21_V_per_m2": 0.0}}}, "structure": {"cell": {"a": 7.266}, "sites": [["Ni", "24e", 0.2611, 0, 0], ["Zn", "8c", 0.25, 0.25, 0.25], ["B", "4a", 0, 0, 0]], "relaxed_in": "r²SCAN", "starting_structure": "a calculated one from the Alexandria database"}, "ground_state": {"method": "r²SCAN", "program": "our DFT code", "energy_above_hull_meV_per_atom": 34, "magnetic_order": "ferromagnetic", "kind_of_order_is_decided_in_this_method": false}, "notes_on_the_results": {"notes": ["Among the atoms of Ni, Vzz lies along 3 different directions.", "By Löwdin's projections, Ni's d orbitals hold 8.91 electrons, and dxy + dx²−y² − (dxz + dyz)/2 − dz² is +0.20, with z along the axis of Vzz. These counts move charge from anions to cations, so they compare only between sites with like neighbours, and to about 0.03 electron. A positive imbalance makes Vzz more positive, but uneven p orbitals, which aren't counted, often outweigh it.", "The remaining notes are on the crystal's structure and ground state.", "The magnetic order is undecided, since the lowest states are too close to rank with confidence. DFT often gives a metal weak moments that the real one lacks, so this one's may not be real."]}, "run_times": {"this_property": ["Our DFT code, r²SCAN single point with electric field gradients (9 atoms, 16×16×16 k-mesh, spin-polarised): 35 s on 16 vCPUs (AMD EPYC).", "Our DFT code, r²SCAN single point with electric field gradients (9 atoms, 2,000 k-points, spin-polarised): 60 s on 4 vCPUs (AMD EPYC).", "Our DFT code, r²SCAN single point (9 atoms, 1,024 k-points, spin-polarised): 41 s on 4 vCPUs (AMD EPYC).", "Together these used 16 vCPU-minutes."]}}